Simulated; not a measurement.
{"formula": "Sr2GaNbO6", "space_group": "I4/m", "property": "point defect", "of": {"defect": "Ga vacancy"}, "method": {"name": "HSE06 supercell at one k-point, with the atoms held where r²SCAN left them after a search in PBEsol, and corrected for its size", "program": "VASP 6.6.1, with our DFT code for the band gap and the permittivities, and pydefect 0.10.1 for the correction", "known_error": "This sort of defect wasn't checked systematically, but donors' levels deeper than 0.1 eV were 0.3 eV from measured ones on average, and anion vacancies' 0.5 eV."}, "notes": ["Charges from +3 to −3 were calculated, in a supercell of 60 atoms whose images lie 9.6 Å apart. There, at one mean-value k-point, away from Γ, VASP relaxed 48 defect structures with PBEsol, and then, with r²SCAN, the best at each charge that the defect held. A relaxation stops, often at its first step in the second functional, once it is predicted to gain under 4 meV more in the first or 8 meV in the second, and that gain is counted. One that runs out of steps may have up to 50 meV left. The size correction (after Kumagai and Oba) uses a static permittivity of 28 to 31 by axis.", "Only the nearest neighbours are listed, so longer bonds may be left out.", "In such a compound of Nb, HSE06's gap may be too wide as well as too narrow, and the levels' depths err with it.", "The remaining notes are on the crystal's structure and ground state.", "In a wide-gap oxide of Ti, V, Nb, Ta, Mo or W, the gap in r²SCAN is typically 0 to 15% below the measured edge of absorption, by our tests."], "caution": "Some of these results are doubtful; see the notes after them.", "values": {"host_band_gap_eV": 4.96, "stable_charges": null, "transition_levels": [{"charges": "+3/+1", "above_valence_band_eV": null, "below_conduction_band_eV": null}, {"charges": "+1/-3", "above_valence_band_eV": 1.3, "below_conduction_band_eV": 3.66}]}, "structure": {"cell": {"a": 5.562, "c": 7.929}, "sites": [["Sr", "4d", 0, 0.5, 0.25], ["Ga", "2a", 0, 0, 0], ["Nb", "2b", 0, 0, 0.5], ["O", "4e", 0, 0, 0.2501], ["O", "8h", 0.2218, 0.2779, 0]], "relaxed_in": "r²SCAN", "starting_structure": "a calculated one from the Materials Cloud three-dimensional crystals database, as copied in the data set Massive Atomic Diversity"}, "ground_state": {"method": "r²SCAN", "program": "our DFT code", "energy_above_hull_meV_per_atom": 0, "magnetic_order": "none"}, "notes_on_the_results": {"notes": ["VASP then ran HSE06 on seven of the defect's structures and on the perfect cell, with the atoms held. Those are the states that were stable in r²SCAN or might become so, and the hybrid hasn't tested any other charge. The valence-band top is the perfect cell's highest level, moved by r²SCAN's step from its k-point to the true top, and the gap of 5.0 eV is HSE06's by our DFT code.", "A hybrid can put a charge's structures and spins in another order than r²SCAN does, and tends to favour bonds between anions. So any other one that r²SCAN had relaxed was to be repeated too, if by r²SCAN's differences of energy it would come within 0.2 eV of being stable in HSE06, within 0.5 eV at a charge that HSE06 hadn't yet run, or within 0.8 eV where it has more such bonds than r²SCAN's choice. One such state at a charge of +2 was left out, since r²SCAN holds its carriers only loosely. It may be stable all the same. No other came so near.", "As the Fermi level rises through the gap, the defect's charge seems to go from +3 to +1, then −3. (+3/+1) isn't settled: at a charge of +2, its electron might trap itself in so polar a crystal, and no distortion that would trap it was calculated. Whatever that state's energy, the charges +3 and +1 cross 0.76 eV above the valence-band top and 4.20 eV below the conduction-band bottom. The charge of +1 may not be stable at all, since the state at a charge of +2 may lie lower. (+1/−3) lies 1.30 eV above the valence-band top and 3.66 eV below the conduction-band bottom. It takes more than one electron at once (negative U), and there the charge 0 lies 0.21 eV higher, −1 lies 0.77 eV higher and −2 lies 0.51 eV higher.", "At a charge of −3, its 6 nearest O (at first 1.98 Å away) move about 0.15 Å outwards. At a charge of +1, one O atom nearby moves 1.7 Å, and then has 2 O at 1.44 to 1.47 Å. At a charge of +3, one O atom nearby moves 1.2 Å towards the site, and then has 2 O at 1.42 to 1.57 Å, while one other O atom moves 1.2 Å towards the site, and 4 atoms have between them formed 3 O–O bonds of 1.42 to 1.57 Å.", "At a charge of 0, HSE06 leaves a force of 2.0 eV/Å, net of any in the perfect cell, on an atom of a localised state that misses being stable by 0.21 eV, so that state might gain up to some tenths of an eV by relaxing.", "Where this defect's charge is +3 or +1, an atom has left its site, or a carrier lies some way off, so the defect has no clear centre. The size correction's point charge is then put at whichever of several places, among the defect's parts, makes the correction largest. One point charge describes so extended a defect only roughly, so those energies and their levels are less sure.", "At a charge of +3 at least one starting structure didn't settle, or rearranged the whole cell, and is left out. At a charge of −1 or above, the vacancy's holes can bond the anions around it in many ways. So further starting structures brought those anions together, or moved one towards the empty site. The most promising new structures, if any, were also relaxed in r²SCAN, and count where it finds them clearly lower. A still lower one isn't ruled out.", "The study in r²SCAN has these doubts, which the hybrid hasn't tested. With the Fermi level at the valence-band top, Nb on Ga's site and a distant vacancy of Nb together may cost less, so there this vacancy may turn into such a pair."]}, "run_times": {"this_property": ["Our DFT code, r²SCAN single point (10 atoms, 4×4×4 k-mesh): 7 s on 4 vCPUs (AMD EPYC).", "Our DFT code, HSE06 single point with band energies (10 atoms, 4×4×4 k-mesh, bands at 4 k-points): 27 s on 16 vCPUs (AMD EPYC).", "Our DFT code, r²SCAN single point with band energies (10 atoms, 6×6×6 k-mesh, bands at 4 k-points): 10 s on 4 vCPUs (AMD EPYC).", "Our DFT code, r²SCAN DFPT Γ-point phonons, permittivity and Born charges with their ground state (10 atoms, 4×4×4 k-mesh, further k-points of its own for the field's response): 14 s on 16 vCPUs (AMD EPYC).", "pydefect, finite-size charge corrections, 63 runs: 1 to 3 s each on 4 vCPUs, summing to 2.2 min.", "Its runs, timed or not, include those on the perfect crystal, and the semilocal search for the defect's structures."]}}